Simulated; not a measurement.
{"formula": "Pb(SeH)I", "space_group": "P6_3mc", "property": "band gap", "method": {"name": "HSE06, without phonons or spin–orbit coupling, but for the values that name the coupling", "program": "dft", "known_error": "In our tests on ten halides of Tl or Pb, HSE06 without spin–orbit coupling missed the measured gap by 0.3 eV on average, either way."}, "notes": ["HSE06's band edges were sought on its k-mesh, at points where the ground state's bands lie at or near their edges, and where its own levels pointed to a narrower gap. So a place that symmetry doesn't fix is usually taken from those bands, and is only rough.", "The change that spin–orbit coupling makes to the gap is from HSE06 made self-consistent with it.", "In our tests on five halides of Tl or Pb, HSE06's gap with the coupling was 0.4 to 1.0 eV narrower than the measured one.", "Coordinates of k are in the reciprocal axes of the conventional cell."], "values": {"band_gap_eV": 2.37, "gap_type": "indirect", "valence_top_at": "K", "conduction_bottom_at": "Γ", "least_direct_gap_eV": 3.15, "least_direct_gap_at": "near k = (0.29, 0, 0)", "band_gap_with_spin_orbit_eV": 1.73, "least_direct_gap_with_spin_orbit_eV": 2.53}, "structure": {"cell": {"a": 4.719, "c": 12.78}, "sites": [["Pb", "2b", "1/3", "2/3", 0], ["H", "2a", 0, 0, 0.2139], ["Se", "2a", 0, 0, 0.0991], ["I", "2b", "1/3", "2/3", 0.3487]], "relaxed_in": "r²SCAN+rVV10", "starting_structure": "a calculated one, made by putting other elements into a structure from the Materials Project or the Crystallography Open Database and relaxing it with the learned potential PET-OMat"}, "ground_state": {"method": "r²SCAN+rVV10", "program": "dft", "energy_above_hull_meV_per_atom": 53, "band_gap_eV": 1.98, "band_gap_with_spin_orbit_eV": 1.38, "magnetic_order": "none"}, "run_times": {"this_property": ["HSE06 single point with band energies, 2 runs (8 atoms): 11 s (32 k-points, bands at 3 k-points) and 19 s (50 k-points, bands at 4 k-points) on 16 vCPUs (AMD EPYC).", "HSE06+SOC single point with band energies (8 atoms, 32 k-points, bands at 3 k-points): 82 s on 16 vCPUs (AMD EPYC).", "Together these used 30 vCPU-minutes."]}}